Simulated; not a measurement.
{"formula": "HfFe6P4", "space_group": "P-6m2", "property": "magnetocrystalline anisotropy and orbital moments", "method": {"name": "r²SCAN with spin–orbit coupling, in the projected form, by second variation, summed by tetrahedra, without the spins' canting", "program": "dft", "known_error": "On 20 ferromagnetic metals in our tests, given their measured structures and orders, it had the measured easy direction for 16 and the anisotropy constant within a factor of two for 10, but another order can reverse its sign. r²SCAN has no unique form for spins that can tilt. On 60 random magnets with small cells, in the DFT code but with smearing, older PAW data and coarser k-meshes, the spin–orbit part in its multicollinear form, which we trust less, differed from the projected form's by a median of 21%, and had the other sign for 6."}, "notes": ["With so heavy an element, second variation can be a third off a self-consistent result.", "The anisotropy is for 0 K, and includes the dipolar energy. We haven't tested the orbital moments against measurements.", "The remaining notes are on the crystal's structure and ground state.", "r²SCAN puts the magnetic metals Cr, Fe and Co too low in energy beside many of their compounds, so one that has been made can seem unstable, most of all where that element is among its competing phases.", "r²SCAN can give a metal moments that are too large, or that the real one lacks, and can choose the wrong order."], "caution": "The crystal's structure or ground state is in some doubt; see the notes after the results.", "values": {"anisotropy_constant_MJ_per_m3": 0.084, "anisotropy_energy_meV_per_magnetic_atom": 0.011, "easy_axis": "c", "direction_is_clear_of_the_k_point_error": true, "orbital_moments_μB": {"spins along c": {"Hf": -0.014, "Fe1": 0.052, "Fe2": 0.027}, "spins along a": {"Hf": -0.009, "Fe1": 0.044, "Fe2": 0.033}}}, "structure": {"cell": {"a": 6.523, "c": 3.523}, "sites": [["Hf", "1a", 0, 0, 0], ["Fe", "3j", 0.5403, 0.4597, 0], ["Fe", "3k", 0.2016, 0.7984, 0.5], ["P", "1c", "1/3", "2/3", 0], ["P", "3k", 0.8177, 0.1823, 0.5]], "relaxed_in": "r²SCAN", "starting_structure": "a calculated one, made by putting other elements into a structure from the Materials Project or the Crystallography Open Database and relaxing it with the learned potential PET-OMat"}, "ground_state": {"method": "r²SCAN", "program": "dft", "energy_above_hull_meV_per_atom": 40, "magnetic_order": "antiferromagnetic"}, "notes_on_the_results": {"notes": ["In the calculated order, spins are parallel out to 2.58 Å, and opposed in half of the Fe1–Fe2 pairs at 2.70 Å and in all of the Fe1–Fe1 pairs at 3.52 Å. An element's sites are numbered as they come in the structure. The real crystal's pattern can be another.", "Spin–orbit coupling is added to the collinear state by second variation. In r²SCAN the spin moments within atomic spheres are Hf ±0.09, Fe1 ±2.08, Fe2 ±1.11, P1 ±0.03 μB.", "The easy axis is c. Spins at right angles to it, along a, cost 0.0113 meV per magnetic atom more, so K = 0.084 MJ/m³, to within about 0.008 from the k-points and how they are summed.", "In meV per magnetic atom, the energy along a less that along c is made of +0.040 from spin–orbit coupling in second variation with smearing, +0.000 from removing the smearing and −0.029 from the dipolar fields between the atoms (without a sample's shape). Half the change in each element's spin–orbit energy is Hf −0.003, Fe +0.044, P −0.002. That splits what two elements cause together equally between them, and would add up to the first part if second order were exact.", "Orbital moments are means over a site's atoms, projected on orthogonalised (Löwdin) atomic orbitals, in second variation, and positive where parallel to the atom's spin.", "The dipolar part is summed over the spin density of the run without spin–orbit coupling. It leaves out each atom's field on itself, taking an atom to be all the points that lie nearest to it.", "In its projected form, r²SCAN sees the spin density only along the direction that is being tested, so a tilt of the spins away from that direction has no exchange field. Symmetry lets the spins cant when they lie along some of these directions. The projected form leaves out the energy of that canting, which can exceed the whole anisotropy, and reverse its sign.", "The finest k-mesh has 1,152 points. The directions' energies are summed on it by tetrahedra, which have no smearing but converge more slowly with the k-mesh. The density, the spin and orbital moments and the elements' shares have a Gaussian smearing of 0.1 eV. The PAW data and the cutoff, of 561 eV, are the defaults of the DFT code.", "The remaining notes are on the crystal's structure and ground state.", "In its magnetic order, a distortion shifts atoms by up to 0.03 Å, which is averaged out in the structure that is given."]}, "run_times": {"this_property": ["r²SCAN single point (22 atoms, 144 k-points, spin-polarised): 26 s on 8 vCPUs (Intel Xeon).", "NumPy and SciPy, dipolar sum over the spin density: 7 s on 8 vCPUs (Intel Xeon).", "r²SCAN single point with force-theorem magnetic anisotropy, continued from the converged state (22 atoms, 144 k-points, 1,152-point k-mesh for the non-self-consistent bands, spin-polarised): 7.2 min on 8 vCPUs (Intel Xeon).", "Together these used 62 vCPU-minutes."]}}